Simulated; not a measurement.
{"formula": "Na2CdUS4", "space_group": "P2/m", "property": "magnetic ground state among collinear orders", "method": {"name": "r²SCAN", "program": "dft", "known_error": "On compounds of Ce, Yb and the actinides in our tests, it told rightly whether a magnet has a net moment or is an antiferromagnet in 29 of 41, and gave moments to 30 of 43 that have no magnetic order. Its competing phases and elements may have used any of our builds. Put on one zero, their energies agreed within 0.13 meV per atom in nine of ten, but about one magnetic run in fifty ended in another state."}, "notes": ["The moments are spins alone, and a site's is that within a sphere whose radius is about 0.4 of its atom's shortest bond.", "A label such as S1 counts that element's sites, in the structure's order.", "A partly filled 5f shell has several states in r²SCAN, and a calculation can end in one that is up to 0.1 eV per atom above the lowest, with another gap and another ranking of the magnetic orders.", "The moments on uranium are the spins alone, without the orbital moment, which opposes the spin and is usually as large or larger. The real moments on uranium, and their order, may be quite different, or they may vanish.", "r²SCAN puts the filled 5f levels of uranium too high and the empty ones too low, so the real gap may be much wider than r²SCAN's."], "caution": "Some of these results are doubtful; see the notes after them.", "structure": {"cell": {"a": 6.707, "b": 4.011, "c": 7.056, "beta": 109.34}, "sites": [["Na", "1a", 0, 0, 0], ["Na", "1e", 0.5, 0.5, 0], ["Cd", "1f", 0, 0.5, 0.5], ["U", "1g", 0.5, 0, 0.5], ["S", "2m", 0.2452, 0, 0.7237], ["S", "2n", 0.2627, 0.5, 0.2654]], "relaxed_in": "r²SCAN", "starting_structure": "a calculated one from the Alexandria database"}, "values": {"magnetic_order": "ferromagnetic", "kind_of_order_is_decided_in_this_method": false, "net_moment_μB_per_formula_unit": 2.0, "magnetisation_T": 0.13, "site_moments_μB": {"U": 1.92, "S1": -0.05, "S2": -0.03}, "list_of_orders": [{"order": "spins opposed in none of the U–U pairs at 4.01 Å, all at 6.71 Å and none at 7.06 Å", "energy_meV_per_magnetic_atom": -35}, {"order": "spins opposed in none of the U–U pairs at 4.01 Å, none at 6.71 Å and all at 7.06 Å", "energy_meV_per_magnetic_atom": -35}, {"order": "spins opposed in all of the U–U pairs at 4.01 Å, all at 6.71 Å and none at 7.06 Å", "energy_meV_per_magnetic_atom": -16.4}, {"order": "spins opposed in all of the U–U pairs at 4.01 Å, none at 6.71 Å and none at 7.06 Å", "energy_meV_per_magnetic_atom": -16.2}, {"order": "parallel spins", "energy_meV_per_magnetic_atom": 0}]}, "ground_state": {"method": "r²SCAN", "program": "dft", "energy_above_hull_meV_per_atom": 36}, "notes_on_the_results": {"notes": ["By their coarse meshes of k-points, the list's energies can be several meV off.", "The magnetic order is undecided, since the lowest states are too close to rank with confidence. One of them has opposed spins and no net moment, and the values are for another.", "No state is clearly lower than this one, of those found from nine collinear starts. The list's distances and energies, per U, are from rougher runs with fewer k-points, on the structure relaxed from parallel spins. With the full k-points, and relaxed only where that promised a gain, the best other state lies 0.2 meV per U lower. That is so slight that parallel spins are shown by convention. The list leaves out further states, from −16.0 up.", "The rougher runs and the final ones disagree by far more than their k-points explain, so they probably reached different fillings of the orbitals. So the differences from parallel spins in the list aren't couplings of the spins, and the order is in doubt.", "Its bands and formation energy have no values with spin–orbit coupling, since the further runs for that didn't find the crystal's gap again, even without the coupling.", "The sizes of their spin moments in μB with the coupling, and in brackets without it, are: U 1.79 (1.92), net 1.90 (2.00) per formula unit."]}}